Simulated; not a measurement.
{"formula": "Ba6Tl5", "space_group": "Immm", "property": "plasma frequency and Fermi velocity", "method": {"name": "r²SCAN", "program": "The DFT code and BoltzTraP2 26.3.1", "known_error": "In our tests on 28 metals, its plasma frequencies missed the measured ones by 13% in the median and were mostly too high, most of all in the magnets Fe and FeSn, at 1.7 and 2.6 times the measured."}, "notes": ["BoltzTraP2 interpolated the bands from 1331 irreducible k-points. The sums over the Fermi surface are at 300 K, without spin–orbit coupling. The plasma frequency is Drude's, unscreened. All electrons are taken to have one mean free path λ, which isn't calculated. Correlations that make electrons heavier are left out.", "These are the figures of the magnetic order that is given, and can change much with that order."], "caution": "The crystal's structure or ground state is in some doubt; see the notes after the results.", "structure": {"cell": {"a": 6.004, "b": 8.587, "c": 18.007}, "sites": [["Ba", "4g", 0, 0.2465, 0], ["Ba", "8l", 0, 0.2493, 0.3357], ["Tl", "2b", 0, 0.5, 0.5], ["Tl", "4i", 0, 0, 0.1704], ["Tl", "4j", 0.5, 0, 0.329]], "relaxed_in": "r²SCAN", "starting_structure": "a calculated one from the Alexandria database"}, "values": {"plasma_frequency_eV": 1.57, "rms_fermi_velocity_1e5_m_per_s": 3.14, "resistivity_times_mean_free_path_1e-16_ohm_m2": 71.0, "lowest_plasma_frequency_eV": 1.19, "highest_plasma_frequency_eV": 1.79, "resistivity_times_mean_free_path_along_best_axis_1e-16_ohm_m2": 54.7, "resistivity_times_mean_free_path_along_worst_axis_1e-16_ohm_m2": 112, "spin_polarisation_of_current_percent": -64}, "ground_state": {"method": "r²SCAN", "program": "dft", "energy_above_hull_meV_per_atom": 13, "magnetic_order": "ferrimagnetic"}, "notes_on_the_results": {"notes": ["The plasma frequency is 1.79 eV along a, 1.67 along b and 1.19 along c, with a root mean square of 1.57.", "The resistivity times λ is 54.7 × 10⁻¹⁶ Ω m² along a, 66.5 along b and 112 along c, with a harmonic mean of 71.0.", "The mean plasma frequency is 0.66 eV for the majority spin and 1.43 eV for the minority spin, which add in squares. In these sums the two spins have 0.04 and 0.37 states per eV and atom, with root-mean-square velocities of 4.49 and 2.98 × 10⁵ m/s. With one relaxation time, the current's spin polarisation is 64%, in favour of the minority spin.", "The remaining notes are on the crystal's structure and ground state.", "DFT often gives a metal weak moments that the real one lacks, so this one's may not be real.", "Spin–orbit coupling takes the ground state's density of states at the Fermi level from 0.43 to 0.54 per eV per atom."]}, "run_times": {"this_property": ["r²SCAN single point with band energies, 10 runs (11 atoms, 192 k-points, spin-polarised): from 43 s (bands at 34 k-points) to 2.6 min (bands at 666 k-points) on 16 vCPUs (Intel Xeon), summing to 16 min.", "BoltzTraP2, band interpolation and Boltzmann transport, 5 runs (11 atoms): from 3 s (13 bands, 34 irreducible k-points) to 12 s (14 bands, 1,331 irreducible k-points) on 4 vCPUs (AMD EPYC), summing to 27 s.", "Together these used 4.3 vCPU-hours."]}}